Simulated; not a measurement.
{"formula": "Bi3O2(AsO4)2", "space_group": "P-1", "property": "Bader charges", "method": {"name": "r²SCAN, with Bader's analysis of the density", "program": "our DFT code", "known_error": "In our tests on over 100 crystals, our DFT code's and VASP's mean charges of an element differed by 0.01 e in the median, and by about 0.3 e at most, in perchlorates, where our DFT code's match a calculation with all the electrons."}, "notes": ["Sites are numbered by element in the order of the structure's list, and are given only where an element's atoms differ by 0.05 e or more.", "A Bader charge is not an oxidation state: in a salt it's usually smaller, and in an alloy it also counts how the atoms share the space.", "Our own script averages the atoms' charges, and gives any maximum of the density on a bond between two like atoms of a non-metal or metalloid to those atoms.", "The values leave out spin–orbit coupling.", "The remaining notes are on the crystal's structure and ground state.", "Where the moments lie on non-metals, the gap in r²SCAN can be far narrower than a hybrid functional's.", "r²SCAN can choose the wrong magnetic order, or give one to a crystal that really has none."], "values": {"mean_charges_e": {"Bi": 2.08, "As": 2.82, "O": -1.19}, "charges_of_unlike_sites_e": {"Bi1": 2.13, "Bi2": 2.04, "Bi3": 2.08, "O1": -1.24, "O2": -1.13, "O3": -1.23, "O4": -1.26, "O5": -0.82, "O6": -1.23, "O7": -1.24, "O8": -1.24, "O9": -1.25, "O10": -1.24}, "mean_basin_volumes_Å3": {"Bi": 18.0, "As": 7.8, "O": 14.4}}, "structure": {"cell": {"a": 7.031, "b": 7.247, "c": 9.486, "alpha": 110.26, "beta": 107.13, "gamma": 91.92}, "sites": [["Bi", "2i", 0.1989, 0.3307, 0.4255], ["Bi", "2i", 0.2225, 0.0848, 0.9689], ["Bi", "2i", 0.2725, 0.7496, 0.2], ["As", "2i", 0.2297, 0.4823, 0.8057], ["As", "2i", 0.3089, 0.8718, 0.5924], ["O", "2i", 0.0494, 0.4729, 0.6356], ["O", "2i", 0.1018, 0.9761, 0.1313], ["O", "2i", 0.1167, 0.8788, 0.6648], ["O", "2i", 0.1282, 0.3491, 0.8888], ["O", "2i", 0.1804, 0.3166, 0.1785], ["O", "2i", 0.2697, 0.9652, 0.4473], ["O", "2i", 0.3135, 0.7128, 0.9479], ["O", "2i", 0.3787, 0.6462, 0.5186], ["O", "2i", 0.4093, 0.3821, 0.7344], ["O", "2i", 0.5034, 0.0059, 0.7593]], "relaxed_in": "r²SCAN", "starting_structure": "a calculated one from the Materials Project"}, "ground_state": {"method": "r²SCAN", "program": "our DFT code", "energy_above_hull_meV_per_atom": 61, "magnetic_order": "antiferromagnetic"}, "run_times": {"this_property": ["Our DFT code, r²SCAN single point with Bader charges (60 atoms, 56 k-points, spin-polarised): 2.4 min on 16 vCPUs (AMD EPYC)."]}}